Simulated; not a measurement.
{"formula": "ZnSe", "space_group": "R3m", "property": "Raman spectrum", "method": {"name": "harmonic modes at Γ, from force constants, Born charges and Raman tensors by perturbation theory in r²SCAN, with Placzek's formula for a powder's areas at 532 nm and 300 K, off resonance", "program": "The DFT code, with our own scripts for the modes, their symmetries and their areas", "known_error": "In our tests on 40 insulators, half of 110 measured Raman lines were met within 1.4%, and nine in ten within 7%; the line of largest area was the one that is measured strongest in 8 of 10 crystals (whose spectra we took from memory), and no efficiency was set against a measured one."}, "notes": ["Strongest means of largest area. Widths aren't calculated, and a narrow line may stand taller.", "Only a few kinds of bond are examined in naming a mode's motion, so it may also stretch others.", "Stability away from Γ wasn't calculated.", "The remaining notes are on the crystal's structure and ground state.", "The gap in r²SCAN is typically 20 to 30% too narrow, by our tests."], "caution": "Some of these results are doubtful; see the notes after them.", "values": {"lines_allowed_by_symmetry": 18, "strongest_line_cm-1": 202, "strongest_line_percent_of_area": 35, "strongest_line_efficiency_1e-9_per_cm_per_sr": 9.1, "total_efficiency_1e-9_per_cm_per_sr": 26, "lines": [{"frequency_cm-1": 38, "symmetry": "E", "area_percent_of_strongest": null, "kinetic_energy_and_motion": "Se 52%, Zn 48%"}, {"frequency_cm-1": 38, "symmetry": "E", "area_percent_of_strongest": null, "kinetic_energy_and_motion": "Se 52%, Zn 48%"}, {"frequency_cm-1": 53, "symmetry": "E", "area_percent_of_strongest": 5, "kinetic_energy_and_motion": "Zn 51%, Se 49%"}, {"frequency_cm-1": 54, "symmetry": "E", "area_percent_of_strongest": 4, "kinetic_energy_and_motion": "Zn 51%, Se 49%"}, {"frequency_cm-1": 94, "symmetry": "A1", "area_percent_of_strongest": 5, "kinetic_energy_and_motion": "Se 52%, Zn 48%"}, {"frequency_cm-1": 94, "symmetry": "A1", "area_percent_of_strongest": "<1", "kinetic_energy_and_motion": "Se 52%, Zn 48%"}, {"frequency_cm-1": 160, "symmetry": "A1", "area_percent_of_strongest": 6, "kinetic_energy_and_motion": "Zn 58%, Se 42%"}, {"frequency_cm-1": 161, "symmetry": "A1", "area_percent_of_strongest": "<1", "kinetic_energy_and_motion": "Zn 58%, Se 42%"}, {"frequency_cm-1": 202, "symmetry": "E", "area_percent_of_strongest": 100, "kinetic_energy_and_motion": "Se 51%, Zn 49%; stretches Zn–Se"}, {"frequency_cm-1": 203, "symmetry": "E", "area_percent_of_strongest": "<1", "kinetic_energy_and_motion": "Zn 51%, Se 49%; stretches Zn–Se"}, {"frequency_cm-1": 203, "symmetry": "A1", "area_percent_of_strongest": 48, "kinetic_energy_and_motion": "Zn 55%, Se 45%; stretches Zn–Se"}, {"frequency_cm-1": 203, "symmetry": "E", "area_percent_of_strongest": 11, "kinetic_energy_and_motion": "Zn 53%, Se 47%; stretches Zn–Se"}, {"frequency_cm-1": 205, "symmetry": "E", "area_percent_of_strongest": 31, "kinetic_energy_and_motion": "Zn 52%, Se 48%; stretches Zn–Se"}, {"frequency_cm-1": 206, "symmetry": "E", "area_percent_of_strongest": 47, "kinetic_energy_and_motion": "Zn 53%, Se 47%; stretches Zn–Se"}, {"frequency_cm-1": 220, "symmetry": "A1", "area_percent_of_strongest": 8, "kinetic_energy_and_motion": "Se 58%, Zn 42%; stretches Zn–Se"}, {"frequency_cm-1": 220, "symmetry": "A1", "area_percent_of_strongest": 11, "kinetic_energy_and_motion": "Se 58%, Zn 42%; stretches Zn–Se"}, {"frequency_cm-1": 241, "symmetry": "A1", "area_percent_of_strongest": 1, "kinetic_energy_and_motion": "Zn 52%, Se 48%; stretches Zn–Se"}, {"frequency_cm-1": 241, "symmetry": "A1", "area_percent_of_strongest": 8, "kinetic_energy_and_motion": "Zn 52%, Se 48%; stretches Zn–Se"}], "optical_modes_by_where_symmetry_allows_them": {"Raman and infrared": "9A1 + 9E"}, "mean_electronic_permittivity": 6.33}, "measured": ["Measured on ZnSe (zincblende, F-43m): electronic permittivity 6.2 (300 K).", "Measured on ZnSe (F-43m): electronic permittivity 5.9."], "structure": {"cell": {"a": 4.001, "c": 49.239}, "sites": [["Zn", "3a", 0, 0, 0], ["Zn", "3a", 0, 0, 0.1334], ["Zn", "3a", 0, 0, 0.2668], ["Zn", "3a", 0, 0, 0.4001], ["Zn", "3a", 0, 0, 0.5335], ["Se", "3a", 0, 0, 0.0499], ["Se", "3a", 0, 0, 0.1833], ["Se", "3a", 0, 0, 0.3166], ["Se", "3a", 0, 0, 0.45], ["Se", "3a", 0, 0, 0.5834]], "relaxed_in": "r²SCAN", "starting_structure": "a calculated one from the Alexandria database"}, "ground_state": {"method": "r²SCAN", "program": "dft", "energy_above_hull_meV_per_atom": 0, "magnetic_order": "none"}, "notes_on_the_results": {"notes": ["Its lines under 50 cm⁻¹ aren't counted among the strongest, in the shares or in the efficiencies. They lie close to the laser's own line, and their areas go nearly as the inverse square of an unsure frequency. As calculated, and in percent of the strongest line above 50 cm⁻¹, those areas are 1 at 38 and 9 at 38 cm⁻¹.", "A spectrum might not resolve the strongest and the lines at 202.7, 203.1 and 203.4 cm⁻¹. As one line, they would have an efficiency of 14.5 × 10⁻⁹ per cm and steradian, but only vibrations that symmetry makes equal count as one line here.", "For the three strongest lines above 50 cm⁻¹, the sites with at least 15% of the kinetic energy are: Se4 (19%), Zn2 (18%), Se2 (15%) and Zn5 (15%) in the E line at 202 cm⁻¹; none in the A1 line at 203 cm⁻¹; Zn1 (33%) and Se3 (29%) in the E line at 206 cm⁻¹. An element's sites are numbered in the structure's order.", "With a least direct gap of only 1.91 eV in r²SCAN, the Raman strengths are rough, and in our test a gap of 1.2 eV gave ZnO the wrong strongest line. They grow fast as a gap narrows, so any error in the gap shows in them, and a laser of 2.33 eV that is near the real gap, or above it, gives other strengths, by resonance.", "Polar modes are given at their transverse frequencies, with only the Raman area that is scattered within about 15 cm⁻¹ of those. Their longitudinal and oblique waves scatter at other frequencies, up to 249 cm⁻¹, and are left out of the lines, the total and the shares."]}, "run_times": {"this_property": ["r²SCAN DFPT Γ-point phonons, permittivity and Born charges with their ground state (10 atoms, 100 k-points, further k-points of its own for the field's response): 73 s on 16 vCPUs (Intel Xeon).", "r²SCAN DFPT Raman tensors and χ⁽²⁾ with their ground state (10 atoms, 49 k-points, 392-point k-mesh for the density and further k-points of its own for the field's response): 9.8 min on 16 vCPUs (Intel Xeon).", "Together these used 2.9 vCPU-hours."]}}